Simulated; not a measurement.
{"series": "Capture at the (0/-1) level of Ti on a group-IV site, in several hosts", "what_changes": "the host", "about": "These values are gathered from the members' own records, and the series may have further members that aren't given here. A pair of members is compared in the methods that have both. The methods disagree on it if two put it in opposite orders, each by more than any stated margin, and it's otherwise too close to tell if one is within that margin. Signs are counted likewise. A percentage is null where the mean size is within the margin. Agreement between methods doesn't show that they're right.", "quantities": [{"quantity": "the level above the valence band, in eV", "methods_and_checks": ["DFT, in supercells of 120 to 224 sites, with the screened hybrid HSE06, r²SCAN with 1/ε∞ of exact exchange (DD-r²SCAN), the middle-range hybrid HISS and plain r²SCAN. Each has its own band edges and its own curves, along the line between the two charges' minima. A small v is a vacancy. HSE06's levels passed their lab check, missing 55 measured ones, mostly in Si, Ge and GaN, by 0.13 eV on average (10% of the gap), while HISS's and r²SCAN's failed it. HSE06's differences within a host missed by 0.14 eV, nearly their own mean size, its only three in oxides were about 0.4 eV too shallow, and no gate oxide or silicon nitride was checked."], "members": [{"member": "Ti_Ge in germanium", "HSE06": 0.37, "DD-r²SCAN": 0.43, "HISS": 0.31, "r²SCAN": 0.36}, {"member": "Ti_Si in silicon", "note": "It's outside the gap in r²SCAN.", "HSE06": 0.95, "DD-r²SCAN": 0.98, "HISS": 0.98, "r²SCAN": 0.8}, {"member": "Ti_Si in 4H-SiC", "note": "It lies on the quasi-cubic site of Si. It's outside the gap in r²SCAN.", "HSE06": 3.0, "DD-r²SCAN": 3.15, "HISS": 3.06, "r²SCAN": 2.73}, {"member": "Ti_C in diamond", "HSE06": 4.16, "DD-r²SCAN": 4.27, "HISS": 4.42, "r²SCAN": 3.69}], "agreement": {"all methods": {"on_each_member's_sign": {"agree": 4, "disagree": 0}, "on_each_pair's_order": {"agree": 6, "disagree": 0}}, "DD-r²SCAN against HSE06": {"on_each_member's_sign": {"agree": 4, "disagree": 0}, "on_each_pair's_order": {"agree": 6, "disagree": 0}, "mean_difference": 0.0875, "mean_absolute_difference_as_percent_of_the_mean_size": 4.1, "mean_absolute_difference_in_changes_between_members_as_percent_of_their_mean_size": 3.1}, "HISS against HSE06": {"on_each_member's_sign": {"agree": 4, "disagree": 0}, "on_each_pair's_order": {"agree": 6, "disagree": 0}, "mean_difference": 0.0725, "mean_absolute_difference_as_percent_of_the_mean_size": 4.8, "mean_absolute_difference_in_changes_between_members_as_percent_of_their_mean_size": 7.4}, "r²SCAN against HSE06": {"on_each_member's_sign": {"agree": 4, "disagree": 0}, "on_each_pair's_order": {"agree": 6, "disagree": 0}, "mean_difference": -0.225, "mean_absolute_difference_as_percent_of_the_mean_size": 10.6, "mean_absolute_difference_in_changes_between_members_as_percent_of_their_mean_size": 11.2}}}, {"quantity": "the mean of the two charges' relaxation energies, in eV", "methods_and_checks": ["DFT, in supercells of 120 to 224 sites, with the screened hybrid HSE06, r²SCAN with 1/ε∞ of exact exchange (DD-r²SCAN), the middle-range hybrid HISS and plain r²SCAN. Each has its own band edges and its own curves, along the line between the two charges' minima. A small v is a vacancy. These missed their lab check: 20 in HSE06, mostly in GaN, were too large by 0.17 eV on average (53% of their mean), as an offset and not a factor, though changes within a host were good to 28%."], "members": [{"member": "Ti_Ge in germanium"}, {"member": "Ti_Si in silicon", "r²SCAN": 0.02}, {"member": "Ti_Si in 4H-SiC", "note": "It lies on the quasi-cubic site of Si. r²SCAN's rests on an extended curve.", "HSE06": 0.39, "DD-r²SCAN": 0.4, "HISS": 0.45, "r²SCAN": 0.3}, {"member": "Ti_C in diamond", "HSE06": 0.43, "DD-r²SCAN": 0.43, "HISS": 0.44, "r²SCAN": 0.39}]}, {"quantity": "the classical barrier to capturing an electron, in eV, where the level is in the gap and the curves give one under 2.5", "methods_and_checks": ["DFT, in supercells of 120 to 224 sites, with the screened hybrid HSE06, r²SCAN with 1/ε∞ of exact exchange (DD-r²SCAN), the middle-range hybrid HISS and plain r²SCAN. Each has its own band edges and its own curves, along the line between the two charges' minima. A small v is a vacancy. These missed their lab check: half of 16 in HSE06 were 0.12 to 2.3 eV where the measured activation energy is under 0.09, so a high one doesn't show that the real capture is slow."], "members": [{"member": "Ti_Ge in germanium", "note": "HSE06's rests on an extended curve."}, {"member": "Ti_Si in silicon", "note": "HSE06's, DD-r²SCAN's and HISS's rest on an extended curve."}, {"member": "Ti_Si in 4H-SiC", "note": "It lies on the quasi-cubic site of Si.", "DD-r²SCAN": 0.0, "HISS": 0.02}, {"member": "Ti_C in diamond", "note": "HSE06's, DD-r²SCAN's and r²SCAN's rest on an extended curve.", "r²SCAN": 0.0}]}]}